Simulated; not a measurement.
{"formula": "ScZr2Ge2", "space_group": "P4/mbm", "property": "plasma frequency and Fermi velocity", "method": {"name": "r²SCAN", "program": "The DFT code and BoltzTraP2 26.3.1", "known_error": "In our tests on 28 metals, its plasma frequencies missed the measured ones by 13% in the median and were mostly too high, most of all in the magnets Fe and FeSn, at 1.7 and 2.6 times the measured."}, "notes": ["BoltzTraP2 interpolated the bands from 120 irreducible k-points. The sums over the Fermi surface are at 300 K, without spin–orbit coupling. The plasma frequency is Drude's, unscreened. All electrons are taken to have one mean free path λ, which isn't calculated. Correlations that make electrons heavier are left out.", "These are the figures of the magnetic order that is given, and can change much with that order."], "caution": "The crystal's structure or ground state is in some doubt; see the notes after the results.", "structure": {"cell": {"a": 7.183, "c": 3.795}, "sites": [["Sc", "2a", 0, 0, 0], ["Zr", "4h", 0.1664, 0.6664, 0.5], ["Ge", "4g", 0.3677, 0.8677, 0]], "relaxed_in": "r²SCAN", "starting_structure": "a calculated one from the Alexandria database"}, "values": {"plasma_frequency_eV": 2.36, "rms_fermi_velocity_1e5_m_per_s": 2.83, "resistivity_times_mean_free_path_1e-16_ohm_m2": 26.0, "lowest_plasma_frequency_eV": 2.16, "highest_plasma_frequency_eV": 2.72, "resistivity_times_mean_free_path_along_best_axis_1e-16_ohm_m2": 19.7, "resistivity_times_mean_free_path_along_worst_axis_1e-16_ohm_m2": 31.0, "spin_polarisation_of_current_percent": 40}, "ground_state": {"method": "r²SCAN", "program": "dft", "energy_above_hull_meV_per_atom": 40, "magnetic_order": "ferromagnetic"}, "notes_on_the_results": {"notes": ["The plasma frequency is 2.16 eV in the ab plane and 2.72 along c, with a root mean square of 2.36.", "The resistivity times λ is 31.0 × 10⁻¹⁶ Ω m² in the ab plane and 19.7 along c, with a harmonic mean of 26.0.", "The mean plasma frequency is 1.98 eV for the majority spin and 1.30 eV for the minority spin, which add in squares. In these sums the two spins have 0.33 and 0.19 states per eV and atom, with root-mean-square velocities of 2.96 and 2.58 × 10⁵ m/s. With one relaxation time, the current's spin polarisation is 40%, in favour of the majority spin.", "The remaining notes are on the crystal's structure and ground state.", "DFT often gives a metal weak moments that the real one lacks, so this one's may not be real."]}, "run_times": {"this_property": ["r²SCAN single point with band energies, 3 runs (10 atoms, 448 k-points, spin-polarised): from 13 s (bands at 54 k-points) to 28 s (bands at 320 k-points) on 16 vCPUs (AMD EPYC), summing to 56 s.", "BoltzTraP2, band interpolation and Boltzmann transport, 2 runs (10 atoms): 4 s (13 bands, 54 irreducible k-points) and 4 s (12 bands, 120 irreducible k-points) on 4 vCPUs (AMD EPYC).", "Together these used 15 vCPU-minutes."]}}